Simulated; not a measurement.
{"material": "amorphous SiO₂/largely crystalline HfO₂ with an oxide layer of 50% Ge and 50% Tl", "family": "dipole layers between amorphous silica and largely crystalline hafnia", "design": {"dopant": "Tl", "codopant": "Ge", "share": 50}, "added_cations_1e14_per_cm2": {"Ge": 3.63, "Tl": 3.63}, "method": "Learned potentials made this structure. NEP89 quenched the two films, and PET-MAD relaxed them, and then, with every mass set to 25 u, melted the middle of the stack at 5000 K, held it at 3200 K for 4.5 ps, cooled it to 1400 K in 9 ps and then to 100 K, and relaxed it. r²SCAN at 500 eV (PAW, Γ point, dipole correction) then relaxed it for up to 12 steps, towards 0.12 eV/Å. Atoms tagged 0 stayed where the potentials put them, and those tagged 2 moved as one body. The undoped stacks' and crystalline oxides' values were calculated beforehand in the DFT code, with the same PAW files. A threshold shift is the vacuum step of a blank, which is the same stack with a layer of HfO₂, less this stack's.", "check_against_measurements": "This method missed its check: for six elements, differences between mean shifts were 0.32 V off, where 0.25 was allowed and predicting no change gives 0.44. That supports a large change's direction, and not its size. The other quantities are unchecked. No measured shift was compared for Ge. No measured shift was compared for Tl.", "limits": "There is no silicon channel, gate metal or fixed charge, and the layer was put at the interface by hand. The potentials have no explicit long-range electrostatics. PET-MAD's energies favour large dipoles more than r²SCAN's do, so it probably exaggerates differences between layers. The slab's free faces can set its gap. The melt's height is fixed by an assumed volume for each oxide, which the added thickness mostly repeats.", "note": "This is one small glass. Its step scatters from glass to glass by 0.6 to 1.2 V, depending on the layer, so only the mean of many is a prediction. A state's shares are as the DFT code divides it among the atoms, and another division would give other shares.", "zero_of_the_shifts": "The blank only adds HfO₂ to HfO₂, which should shift nothing, yet its vacuum step lies 0.26 ± 0.05 V from that of the stack with no layer, for an unknown cause. So the zero of these shifts is unsure by about that much, and those from the blank were mostly more negative than the measured ones.", "threshold_shift_of_all_cells_V": {"mean": -0.809, "standard_error": 0.084, "cells": 128, "mean_from_the_stack_with_no_layer": -0.544}, "r2SCAN": {"vacuum_step_hafnia_less_silica_eV": -0.484, "slab_gap_eV": 3.566, "highest_filled_state_shares": {"O": 0.68, "Si": 0.0, "Hf": 0.04, "Tl": 0.28, "Ge": 0.0}, "lowest_empty_state_shares": {"O": 0.47, "Si": 0.01, "Hf": 0.07, "Tl": 0.22, "Ge": 0.22}, "threshold_shift_V": -1.421, "largest_force_left_eV_per_angstrom": 0.226, "dopants": {"Ge": {"effective_coordination_number": 4.17, "oxygen_bond_angstrom": 1.793, "share_of_its_oxygens_on_Si": 0.0, "share_of_its_oxygens_on_Hf": 0.67}, "Tl": {"effective_coordination_number": 3.63, "oxygen_bond_angstrom": 2.657, "share_of_its_oxygens_on_Si": 0.27, "share_of_its_oxygens_on_Hf": 0.6}}, "Si_O_Si_bridges": 46, "oxygens_on_one_Si": 4, "O_O_bonds": 0}, "structure_from_the_learned_potentials": {"cell_angstrom": [10.5, 10.5, 29.0], "elements": "O O O O O Si O Si O O O O Si O Si O Si O Si O O O O Si O Si Si Si O Si O O O Si O Si Si O Si Si O O Si O O Si O Si O O O O O O O Si Si O O O O Si O O O O O O Si O O Si O Hf O O O O Hf Hf O O Hf O O Hf O O Hf O Hf O O O O O Hf O Hf O O O O O O O Hf O O O Hf Hf Hf O O Hf O Hf Hf O O O Hf Hf Hf O O O O O O Hf Hf Hf O O Hf O O O O O O Hf O Tl Tl Ge O O O Ge O O Tl O O O Ge O Tl Ge", "tags": "000101110101011001100000000101101110000000101101110011000101111110111101122221211211221121212222121122221221211221121212221111222112111211111212111111111111111111", "positions_angstrom": [[1.98, 3.914, 7.913], [7.871, 2.614, 8.031], [5.545, 5.747, 6.535], [4.753, 7.764, 10.016], [4.013, 0.08, 5.955], [1.435, 1.533, 11.824], [3.348, 5.322, 10.451], [0.519, 4.564, 11.741], [9.98, 6.447, 5.153], [8.483, 2.169, 12.892], [4.756, 4.007, 8.303], [5.639, 1.067, 11.685], [0.583, 4.335, 8.643], [6.701, 9.549, 10.079], [4.011, 8.558, 11.22], [0.914, 9.46, 8.893], [7.845, 2.907, 6.416], [1.085, 3.084, 11.893], [2.112, 10.437, 9.467], [8.814, 4.104, 5.895], [8.344, 1.584, 5.581], [6.611, 7.559, 8.212], [1.002, 4.284, 5.499], [5.262, 9.753, 6.571], [1.362, 9.98, 6.379], [8.335, 0.04, 6.103], [10.143, 5.045, 5.994], [8.989, 0.98, 11.942], [5.351, 8.254, 5.948], [7.341, 5.081, 10.987], [10.198, 2.547, 15.112], [2.798, 0.661, 8.207], [9.674, 4.576, 12.679], [6.377, 10.145, 11.584], [2.946, 1.357, 12.432], [9.176, 7.733, 5.792], [5.084, 4.227, 6.733], [10.095, 8.07, 7.088], [2.203, 3.553, 6.325], [0.196, 9.522, 7.444], [6.27, 3.27, 6.165], [4.989, 9.603, 8.158], [4.439, 2.091, 12.149], [9.394, 0.018, 7.358], [8.84, 1.418, 10.371], [4.536, 4.316, 9.907], [2.123, 1.965, 6.02], [3.061, 5.924, 11.964], [7.92, 10.249, 12.155], [5.901, 5.059, 10.303], [6.756, 10.362, 6.442], [8.835, 9.25, 5.174], [3.049, 7.553, 11.983], [6.387, 9.618, 15.09], [10.26, 2.956, 8.815], [2.582, 0.539, 6.607], [6.294, 7.138, 6.665], [3.112, 9.692, 10.483], [7.734, 7.048, 5.984], [4.089, 5.41, 13.061], [8.278, 3.98, 10.221], [8.418, 3.718, 13.287], [7.113, 4.381, 12.494], [1.526, 5.611, 12.416], [1.427, 1.121, 10.279], [10.331, 5.324, 7.596], [4.272, 2.967, 10.77], [0.504, 4.989, 10.145], [8.771, 2.707, 9.371], [4.931, 2.868, 13.464], [3.7, 4.014, 5.917], [5.789, 8.602, 9.131], [5.482, 4.696, 19.487], [1.817, 7.384, 22.319], [5.314, 0.701, 23.847], [0.066, 1.015, 22.02], [5.313, 3.508, 23.785], [8.953, 4.787, 19.616], [8.817, 2.134, 22.314], [5.524, 5.879, 17.7], [2.376, 10.129, 19.76], [1.814, 0.702, 23.842], [3.41, 4.252, 19.629], [8.63, 9.987, 20.013], [5.318, 8.762, 23.793], [5.317, 7.385, 22.323], [1.517, 4.824, 19.284], [0.137, 10.41, 18.407], [3.567, 10.05, 23.418], [9.835, 5.19, 16.887], [0.068, 10.052, 23.416], [7.409, 2.431, 18.025], [3.566, 1.016, 22.027], [8.817, 5.949, 23.844], [5.312, 5.948, 23.846], [7.07, 8.793, 21.842], [0.152, 3.52, 19.702], [0.066, 6.268, 22.024], [5.594, 4.735, 14.133], [4.974, 10.009, 19.26], [1.815, 5.948, 23.84], [3.566, 6.268, 22.024], [1.813, 3.509, 23.779], [7.066, 6.269, 22.031], [3.607, 2.706, 18.386], [3.56, 3.538, 21.829], [0.064, 4.798, 23.409], [5.388, 2.148, 20.278], [0.066, 8.789, 21.838], [7.447, 9.924, 17.812], [8.854, 3.524, 16.63], [3.562, 4.798, 23.41], [5.315, 2.134, 22.318], [8.798, 2.246, 20.23], [9.046, 7.455, 20.082], [7.068, 10.051, 23.422], [3.672, 6.076, 18.547], [1.815, 2.133, 22.311], [8.791, 0.942, 18.601], [1.819, 8.76, 23.788], [8.815, 3.51, 23.783], [0.061, 3.539, 21.826], [8.84, 6.363, 18.253], [3.406, 8.406, 19.481], [10.459, 8.864, 19.823], [8.024, 7.905, 16.022], [7.064, 3.542, 21.832], [7.066, 1.019, 22.033], [8.818, 8.761, 23.796], [6.426, 6.632, 14.121], [5.128, 4.685, 16.042], [7.064, 4.799, 23.415], [7.155, 3.627, 19.625], [3.699, 1.121, 19.682], [1.669, 7.644, 20.212], [8.821, 0.702, 23.844], [6.772, 8.925, 19.585], [8.707, 0.942, 16.456], [5.23, 7.68, 20.238], [7.006, 7.249, 18.45], [10.098, 2.586, 18.006], [3.575, 8.792, 21.837], [1.906, 2.361, 20.251], [8.817, 7.388, 22.324], [5.217, 9.137, 12.167], [1.971, 6.017, 16.624], [9.232, 7.357, 13.705], [1.014, 9.359, 17.238], [0.077, 0.714, 12.39], [7.962, 6.502, 11.185], [2.556, 8.661, 17.538], [7.911, 9.765, 16.034], [5.086, 7.461, 16.508], [1.052, 10.423, 15.833], [5.047, 1.925, 16.387], [10.393, 7.985, 17.8], [7.852, 3.95, 14.787], [9.182, 9.948, 14.657], [6.299, 7.841, 15.352], [7.414, 4.896, 17.616], [9.214, 8.0, 10.055], [10.11, 0.837, 15.301]]}, "structure_after_r2SCAN": {"cell_angstrom": [10.5, 10.5, 29.0], "elements": "O O O O O Si O Si O O O O Si O Si O Si O Si O O O O Si O Si Si Si O Si O O O Si O Si Si O Si Si O O Si O O Si O Si O O O O O O O Si Si O O O O Si O O O O O O Si O O Si O Hf O O O O Hf Hf O O Hf O O Hf O O Hf O Hf O O O O O Hf O Hf O O O O O O O Hf O O O Hf Hf Hf O O Hf O Hf Hf O O O Hf Hf Hf O O O O O O Hf Hf Hf O O Hf O O O O O O Hf O Tl Tl Ge O O O Ge O O Tl O O O Ge O Tl Ge", "tags": "000101110101011001100000000101101110000000101101110011000101111110111101122221211211221121212222121122221221211221121212221111222112111211111212111111111111111111", "positions_angstrom": [[1.98, 3.914, 7.913], [7.871, 2.614, 8.031], [5.545, 5.747, 6.535], [4.803, 7.814, 10.042], [4.013, 0.08, 5.955], [1.482, 1.6, 11.807], [3.375, 5.402, 10.418], [0.572, 4.623, 11.698], [9.98, 6.447, 5.153], [8.469, 2.288, 12.773], [4.756, 4.007, 8.303], [5.664, 1.137, 11.584], [0.583, 4.335, 8.643], [6.744, 9.598, 10.062], [4.058, 8.613, 11.23], [0.914, 9.46, 8.893], [7.845, 2.907, 6.416], [1.151, 3.153, 11.836], [2.111, 10.44, 9.468], [8.814, 4.104, 5.895], [8.344, 1.584, 5.581], [6.611, 7.559, 8.212], [1.002, 4.284, 5.499], [5.262, 9.753, 6.571], [1.362, 9.98, 6.379], [8.335, 0.04, 6.103], [10.143, 5.045, 5.994], [9.005, 1.05, 11.914], [5.351, 8.254, 5.948], [7.396, 5.191, 10.851], [10.361, 2.571, 14.852], [2.798, 0.661, 8.207], [9.725, 4.677, 12.611], [6.407, 10.214, 11.546], [2.991, 1.428, 12.415], [9.176, 7.733, 5.792], [5.084, 4.227, 6.733], [10.095, 8.07, 7.088], [2.203, 3.553, 6.325], [0.196, 9.522, 7.444], [6.27, 3.27, 6.165], [4.989, 9.603, 8.158], [4.49, 2.152, 12.117], [9.394, 0.018, 7.358], [8.872, 1.408, 10.329], [4.557, 4.381, 9.889], [2.123, 1.965, 6.02], [3.106, 5.97, 11.945], [7.93, 10.338, 12.157], [5.923, 5.133, 10.242], [6.756, 10.362, 6.442], [8.835, 9.25, 5.174], [3.131, 7.595, 12.023], [6.545, 9.699, 14.925], [10.26, 2.956, 8.815], [2.582, 0.539, 6.607], [6.294, 7.138, 6.665], [3.106, 9.703, 10.491], [7.734, 7.048, 5.984], [4.077, 5.366, 13.036], [8.28, 3.975, 10.203], [8.445, 3.836, 13.166], [7.176, 4.574, 12.403], [1.556, 5.69, 12.369], [1.432, 1.128, 10.282], [10.331, 5.324, 7.596], [4.278, 3.051, 10.768], [0.536, 5.03, 10.114], [8.774, 2.71, 9.358], [5.045, 2.904, 13.422], [3.7, 4.014, 5.917], [5.843, 8.627, 9.132], [5.732, 4.689, 19.314], [2.115, 7.364, 22.062], [5.613, 0.68, 23.59], [0.365, 0.994, 21.764], [5.612, 3.488, 23.528], [9.267, 4.754, 19.405], [9.116, 2.113, 22.057], [5.83, 5.976, 17.631], [2.6, 10.088, 19.516], [2.113, 0.681, 23.585], [3.68, 4.202, 19.41], [8.936, 9.959, 19.747], [5.617, 8.741, 23.536], [5.616, 7.365, 22.067], [1.795, 4.784, 18.976], [0.415, 10.45, 18.125], [3.866, 10.029, 23.162], [10.032, 5.255, 16.563], [0.367, 10.031, 23.16], [7.686, 2.44, 17.783], [3.865, 0.995, 21.77], [9.116, 5.928, 23.587], [5.61, 5.927, 23.59], [7.369, 8.773, 21.585], [0.44, 3.491, 19.453], [0.365, 6.247, 21.768], [5.675, 4.815, 14.062], [5.216, 9.988, 19.019], [2.114, 5.927, 23.583], [3.865, 6.248, 21.767], [2.111, 3.488, 23.523], [7.364, 6.248, 21.775], [3.893, 2.676, 18.149], [3.858, 3.517, 21.573], [0.362, 4.777, 23.152], [5.666, 2.118, 20.017], [0.365, 8.768, 21.582], [7.673, 9.96, 17.577], [9.084, 3.534, 16.418], [3.861, 4.778, 23.154], [5.614, 2.113, 22.061], [9.079, 2.221, 19.97], [9.464, 7.423, 19.857], [7.366, 10.031, 23.166], [3.923, 6.118, 18.393], [2.114, 2.112, 22.054], [9.068, 0.927, 18.346], [2.118, 8.739, 23.531], [9.114, 3.489, 23.526], [0.36, 3.519, 21.569], [9.16, 6.356, 18.101], [3.69, 8.365, 19.204], [10.824, 8.891, 19.575], [8.162, 7.927, 15.772], [7.363, 3.522, 21.575], [7.365, 0.998, 21.776], [9.117, 8.74, 23.539], [6.319, 6.739, 13.965], [5.328, 4.816, 15.984], [7.363, 4.778, 23.159], [7.425, 3.616, 19.393], [3.956, 1.077, 19.441], [1.971, 7.615, 19.953], [9.12, 0.682, 23.587], [7.046, 8.966, 19.352], [8.936, 0.963, 16.203], [5.535, 7.648, 19.949], [7.392, 7.294, 18.277], [10.36, 2.605, 17.74], [3.874, 8.771, 21.58], [2.2, 2.357, 19.996], [9.116, 7.367, 22.067], [5.247, 9.231, 12.162], [2.396, 6.001, 16.461], [10.117, 7.095, 14.493], [1.275, 9.4, 16.953], [0.101, 0.827, 12.405], [8.057, 6.6, 10.829], [2.812, 8.692, 17.267], [8.12, 9.786, 15.795], [5.339, 7.593, 16.509], [1.284, 10.455, 15.535], [5.398, 1.888, 16.21], [10.659, 8.022, 17.496], [7.924, 4.019, 14.682], [9.406, 9.908, 14.452], [6.413, 7.926, 15.201], [7.674, 4.913, 17.505], [9.725, 8.078, 11.014], [10.317, 0.847, 15.025]]}, "run_times": ["melt and quench of 2 cells with the learned potential PET-MAD, 64 runs (162 atoms): 2,270 to 5,699 s each on 4 vCPUs (AMD EPYC, Intel Xeon).", "r²SCAN relaxation, 128 runs (162 atoms): 89 to 699 s each on 16 vCPUs (AMD EPYC, Intel Xeon).", "HSE06 single point, 4 runs (162 atoms): 408 to 1,136 s each on 16 vCPUs (AMD EPYC, Intel Xeon)."]}